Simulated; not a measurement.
{"formula": "Ba11(CN2)2N6", "space_group": "P4_2/mnm", "property": "effective masses", "method": {"name": "r²SCAN without spin–orbit coupling or phonons, as the bare bands' conductivity masses, averaged over each edge's carriers at 300 K", "program": "The DFT code and BoltzTraP2 26.3.1"}, "notes": ["A carrier's mass is the harmonic mean over directions.", "The distance to the next band is the least at one k-point, among the states within 0.1 eV of the edge."], "caution": "Some of these results are doubtful; see the notes after them.", "structure": {"cell": {"a": 16.278, "c": 4.1}, "sites": [["Ba", "2a", 0, 0, 0], ["Ba", "4f", 0.175, 0.175, 0], ["Ba", "8i", 0.1184, 0.617, 0], ["Ba", "8i", 0.2914, 0.4812, 0], ["C", "4g", 0.1778, 0.8222, 0], ["N", "4g", 0.124, 0.876, 0], ["N", "4g", 0.2313, 0.7687, 0], ["N", "4g", 0.4039, 0.5961, 0], ["N", "8i", 0.0342, 0.3135, 0]], "relaxed_in": "r²SCAN", "starting_structure": "a calculated one from the Materials Project"}, "values": {"electron_mass_mₑ": 0.67, "electron_masses_by_direction_mₑ": {"in the ab plane": 0.69, "along c": 0.63}, "electron_density_of_states_mass_mₑ": 0.64, "effective_density_of_conduction_states_at_300_K_per_cm3": 1.3e+19, "conduction_bottom_at": "Γ", "distance_to_the_next_conduction_band_eV": 0.12, "hole_mass_mₑ": 3.7, "hole_masses_by_direction_mₑ": {"in the ab plane": 30, "along c": 1.4}, "hole_density_of_states_mass_mₑ": 5.9, "effective_density_of_valence_states_at_300_K_per_cm3": 3.6e+20, "valence_top_at": "A", "distance_to_the_next_valence_band_eV": 0.0}, "ground_state": {"method": "r²SCAN", "program": "dft", "energy_above_hull_meV_per_atom": 29, "magnetic_order": "none"}, "notes_on_the_results": {"notes": ["Two bands meet at the valence top, to within 5 meV.", "The gap of these bands, 0.62 eV, is well under HSE06's with spin–orbit coupling, 1.18, so their edges may be other states than the real ones, or have other shapes.", "The remaining notes are on the crystal's structure and ground state.", "At its size, the gap in r²SCAN is typically 20 to 40% too narrow, by our tests, and can be under half the real one."], "on_the_method": {"known_error": "We have no test on bands as narrow as its holes', whose masses depend strongly on the functional, and whose real carriers often hop as small polarons."}}, "run_times": {"this_property": ["r²SCAN single point with band energies, 6 runs (46 atoms, 20 k-points): from 37 s (bands at 45 k-points) to 3.6 min (bands at 320 k-points) on 16 vCPUs, summing to 11 min.", "BoltzTraP2, band interpolation and Boltzmann transport (46 atoms, 12 bands, 211 irreducible k-points): 5 s on 4 vCPUs (AMD EPYC).", "Together these used 2.9 vCPU-hours."]}}